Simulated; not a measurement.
{"formula": "Co2ZrSn", "space_group": "Fm-3m", "property": "vacancy", "of": {"defect": "Co vacancy", "charge": 0}, "method": {"name": "r²SCAN supercell, relaxed in a fixed cell", "program": "dft", "known_error": "In 25 pure metals the vacancy's energy was 0.3 eV from the measured one on average and up to 1.1 eV off; no alloy or metallic compound was checked, and of magnetic compounds only two oxides, whose O vacancies were 0.3 and 0.9 eV too high."}, "notes": ["It is in a ferromagnetic supercell of 64 atoms that repeats every 10.8 Å.", "In the compound the chemical potential of Co is at most its element's, and wherever it is lower, the vacancy costs less by as much.", "The values leave out spin–orbit coupling.", "The remaining notes are on the crystal's structure and ground state.", "r²SCAN can give a metal moments that are too large, or that the real one lacks, and can choose the wrong order."], "values": {"formation_energy_with_its_atom_put_in_its_element_eV": 0.68, "the_same_with_no_atom_moved_eV": 0.8, "element_as": "ferromagnetic fcc Co (space group Fm-3m, lower in r²SCAN than its usual form)", "change_of_net_moment_muB": -2.2}, "structure": {"cell": {"a": 6.261}, "sites": [["Co", "8c", 0.25, 0.25, 0.25], ["Zr", "4a", 0, 0, 0], ["Sn", "4b", 0.5, 0.5, 0.5]], "relaxed_in": "r²SCAN", "starting_structure": "a measured one from the Crystallography Open Database"}, "ground_state": {"method": "r²SCAN", "program": "dft", "energy_above_hull_meV_per_atom": 0, "magnetic_order": "ferromagnetic"}, "notes_on_the_results": {"notes": ["Relaxing moves the nearest atoms: 4 Zr by 0.09 Å inwards; 4 Sn by 0.01 Å inwards; 6 Co by 0.03 Å outwards.", "A learned potential (PET-OMat) gave DFT its first guess, and found no other low minimum by pushing the atoms around this vacancy."]}, "run_times": {"this_property": ["The learned potential PET-OMat, relaxations of a supercell with a vacancy (63 atoms, 1 defect position): 30 s on 16 vCPUs (AMD EPYC).", "r²SCAN relaxation in a fixed cell, 2 runs (3×3×3 k-mesh, spin-polarised): 52 s (64 atoms, 3 steps) and 53 s (63 atoms, 4 steps) on 16 vCPUs (AMD EPYC).", "r²SCAN single point, 2 runs (4 atoms, spin-polarised): 8 s (432 k-points) and 12 s (3,456 k-points) on 4 vCPUs (AMD EPYC).", "r²SCAN single point, 2 runs (63 atoms, spin-polarised): 45 s (3×3×3 k-mesh) and 2.4 min (6×6×6 k-mesh) on 16 vCPUs (AMD EPYC).", "Together these used 87 vCPU-minutes.", "Its runs, timed or not, include those on the perfect crystal, but not any shared ones behind its element's energy."]}}